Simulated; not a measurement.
{"material": "amorphous Hf₀.₉La₀.₁O₁.₉₅ on GaAs", "family": "amorphous insulators on silicon, germanium and other cubic channels", "design": {"channel": "GaAs", "host": "Hf", "guest": "La", "share": 0.1, "nitrogen": 0}, "what": "one periodic stack of amorphous Hf₀.₉La₀.₁O₁.₉₅ and GaAs(001), with two interfaces", "formula": "Ga48Hf38La4As40O94", "method": "A stack is periodic, with two abrupt interfaces on GaAs(001), and has no native oxide, interlayer, hydrogen or fixed charge. Both of the channel's faces end in Ga. The insulator has just enough extra anions to take the electrons of the faces' cut bonds. The insulator was melted and quenched between the faces by the learned potential PET-MAD, with every mass set to 25 u, under restraints that keep the channel whole, its back bonds free of anions, the anions apart and the film unpolarised. Then r²SCAN relaxed it for up to about eight steps at one k-point, with the channel's inner planes held, and lined up the two sides by the potentials at their atoms. The insulator's edges are medians over 6 cells of the glass alone, which PET-MAD quenched and r²SCAN relaxed. They are from PBE0 with 1/ε∞ of exact exchange, in one snapshot of PET-MAD's zero-point and 300 K vibrations. The channel's edges are HSE06's at r²SCAN's lattice, with the valence edge raised as spin–orbit coupling raises r²SCAN's. The code is our DFT code, but for the channel's lattice and spin–orbit shift and the glass's ε∞, which are VASP's.", "check_against_measurements": {"summary": "This method failed its check, against internal photoemission from one group on 12 channels and photoemission from seven groups on silicon. Between channels, a change in the insulator's conduction edge over the channel's valence edge was 0.68 eV off (root mean square), where 0.5 was allowed and predicting no change gives 0.70. A change of insulator was 0.69 eV off for electrons, against 0.64, and 0.87 for holes, against 0.92. Without silica, both were about twice as far off as predicting no change. Against internal photoemission, the conduction edges of insulators other than silica lay 0.5 eV too low on silicon, on average, and 0.5 eV too high on germanium. Barriers for holes were 0.7 eV too high on average, and Al₂O₃'s and HfO₂'s on silicon 0.9 to 2.3 eV too high. Nine of the alloy channels weren't compared, SiGe among them. The channel's gap, which the barrier for electrons subtracts, is unchecked, as are the density, the permittivity and the bonds.", "properties": {}}, "caveats": ["The potential feels no long-range field, and it sets where the ions near the interface end up, and so the interface's dipole. Melting eight pairs again in r²SCAN moved their mean barriers by up to 0.7 eV, and the standard errors leave that out.", "A stack has a gap if r²SCAN gives it over 0.3 eV at its one k-point. The others are averaged in, and the mean is unsound if they are the majority.", "By our own rule, a cell is partly crystallised if its cations' strongest Bragg peak is over half a perfect crystal's. Glassy ones have 0.15 to 0.4 of it, and some lie between.", "The hybrid's gaps of these glasses can miss those of real films by about 2 eV either way. Silica's is 9.9 eV against a measured 8.9 (Afanas'ev and Stesmans, 2000)."], "this_stack": {"electron_barrier_ev": 1.946, "hole_barrier_ev": 2.898, "r2scan_gap_at_one_k_point_ev": 1.847}, "mean_of_all_stacks": {"electron_barrier_ev": 1.984, "hole_barrier_ev": 2.861, "percent_with_a_gap": 100.0}, "partly_crystallised": false, "strongest_bragg_peak_of_the_cations": 0.285, "mean_atom_of_the_channel_faces": {"bonds_to_insulator_anions": 2.062, "bonds_to_insulator_cations": 0.0, "bonds_along_the_face": 0.0, "share_with_under_four_bonds": 0.0}, "largest_force_left_ev_angstrom": 0.437, "quench_ps": 13.8, "structure_from_learned_potential": {"lattice_angstrom": [[11.336, 0.0, 0.0], [0.0, 11.336, 0.0], [0.0, 0.0, 30.204]], "sites_fractional": [["Ga", 0.0219, 0.0151, 0.4707], ["Ga", 0.2399, 0.239, 0.4737], ["Ga", 0.974, 0.4846, 0.4686], ["Ga", 0.2787, 0.7745, 0.4676], ["Ga", 0.4933, 0.9909, 0.4836], ["Ga", 0.7752, 0.2784, 0.4668], ["Ga", 0.5256, 0.5216, 0.4663], ["Ga", 0.7283, 0.7298, 0.4668], ["As", 0.1261, 0.3762, 0.4259], ["As", 0.3876, 0.1302, 0.4301], ["As", 0.1268, 0.874, 0.424], ["As", 0.385, 0.6347, 0.4218], ["As", 0.635, 0.3833, 0.4205], ["As", 0.8848, 0.1298, 0.4241], ["As", 0.6199, 0.8819, 0.4271], ["As", 0.8725, 0.625, 0.4213], ["Ga", 0.006, 0.2524, 0.3756], ["Ga", 0.2563, 0.0053, 0.3788], ["Ga", 0.002, 0.7512, 0.3757], ["Ga", 0.2524, 0.503, 0.3776], ["Ga", 0.5035, 0.2524, 0.3777], ["Ga", 0.7523, 0.0032, 0.3783], ["Ga", 0.5041, 0.759, 0.375], ["Ga", 0.7538, 0.5027, 0.3729], ["As", 0.125, 0.125, 0.3284], ["As", 0.375, 0.375, 0.3284], ["As", 0.125, 0.625, 0.3284], ["As", 0.375, 0.875, 0.3284], ["As", 0.625, 0.125, 0.3284], ["As", 0.875, 0.375, 0.3284], ["As", 0.625, 0.625, 0.3284], ["As", 0.875, 0.875, 0.3284], ["Ga", 0.0, 0.0, 0.2815], ["Ga", 0.25, 0.25, 0.2815], ["Ga", 0.0, 0.5, 0.2815], ["Ga", 0.25, 0.75, 0.2815], ["Ga", 0.5, 0.0, 0.2815], ["Ga", 0.75, 0.25, 0.2815], ["Ga", 0.5, 0.5, 0.2815], ["Ga", 0.75, 0.75, 0.2815], ["As", 0.125, 0.375, 0.2346], ["As", 0.375, 0.125, 0.2346], ["As", 0.125, 0.875, 0.2346], ["As", 0.375, 0.625, 0.2346], ["As", 0.625, 0.375, 0.2346], ["As", 0.875, 0.125, 0.2346], ["As", 0.625, 0.875, 0.2346], ["As", 0.875, 0.625, 0.2346], ["Ga", 0.0, 0.25, 0.1877], ["Ga", 0.25, 0.0, 0.1877], ["Ga", 0.0, 0.75, 0.1877], ["Ga", 0.25, 0.5, 0.1877], ["Ga", 0.5, 0.25, 0.1877], ["Ga", 0.75, 0.0, 0.1877], ["Ga", 0.5, 0.75, 0.1877], ["Ga", 0.75, 0.5, 0.1877], ["As", 0.125, 0.125, 0.1407], ["As", 0.375, 0.375, 0.1407], ["As", 0.125, 0.625, 0.1407], ["As", 0.375, 0.875, 0.1407], ["As", 0.625, 0.125, 0.1407], ["As", 0.875, 0.375, 0.1407], ["As", 0.625, 0.625, 0.1407], ["As", 0.875, 0.875, 0.1407], ["Ga", 0.9979, 0.007, 0.0921], ["Ga", 0.2507, 0.2506, 0.0944], ["Ga", 0.9929, 0.5073, 0.0943], ["Ga", 0.2448, 0.7524, 0.0929], ["Ga", 0.497, 0.0038, 0.0962], ["Ga", 0.7542, 0.2473, 0.0929], ["Ga", 0.5007, 0.4984, 0.0904], ["Ga", 0.7435, 0.7531, 0.0947], ["As", 0.1217, 0.3775, 0.0508], ["As", 0.3781, 0.1254, 0.0469], ["As", 0.1149, 0.8769, 0.0446], ["As", 0.3709, 0.6345, 0.0434], ["As", 0.6314, 0.3637, 0.0444], ["As", 0.879, 0.1317, 0.0408], ["As", 0.6192, 0.8838, 0.05], ["As", 0.8549, 0.6208, 0.0477], ["Ga", 0.9866, 0.2881, 0.9969], ["Ga", 0.2587, 0.993, 0.0026], ["Ga", 0.9529, 0.7722, 0.0052], ["Ga", 0.2396, 0.5022, 0.0033], ["Ga", 0.5417, 0.2012, 0.0001], ["Ga", 0.7476, 0.9941, 0.9993], ["Ga", 0.4746, 0.7907, 0.001], ["Ga", 0.7492, 0.4825, 0.9908], ["O", 0.6167, 0.3358, 0.8782], ["O", 0.3647, 0.8903, 0.9726], ["O", 0.4339, 0.9312, 0.6244], ["Hf", 0.7967, 0.7381, 0.8237], ["Hf", 0.4081, 0.1274, 0.603], ["O", 0.6861, 0.5987, 0.8475], ["O", 0.6453, 0.885, 0.6678], ["O", 0.4791, 0.58, 0.8938], ["O", 0.7636, 0.0657, 0.8915], ["O", 0.3776, 0.498, 0.81], ["O", 0.1466, 0.1082, 0.4892], ["Hf", 0.1287, 0.6291, 0.5629], ["O", 0.2355, 0.7234, 0.5237], ["O", 0.034, 0.5224, 0.5237], ["Hf", 0.8789, 0.8702, 0.5573], ["Hf", 0.3297, 0.2284, 0.7236], ["Hf", 0.8119, 0.5722, 0.7327], ["O", 0.2835, 0.0335, 0.5699], ["La", 0.475, 0.9174, 0.803], ["O", 0.1988, 0.6529, 0.8529], ["O", 0.8644, 0.3996, 0.8782], ["O", 0.5398, 0.4772, 0.5748], ["O", 0.879, 0.1333, 0.6786], ["O", 0.6304, 0.624, 0.5016], ["Hf", 0.9219, 0.3817, 0.5641], ["O", 0.6986, 0.1789, 0.5034], ["Hf", 0.6106, 0.9087, 0.5986], ["O", 0.0882, 0.4146, 0.7977], ["O", 0.4306, 0.7185, 0.7929], ["O", 0.0245, 0.5078, 0.6077], ["La", 0.1162, 0.0159, 0.7866], ["La", 0.6455, 0.4071, 0.6413], ["O", 0.3716, 0.8859, 0.4988], ["O", 0.0587, 0.2757, 0.6113], ["Hf", 0.6242, 0.6333, 0.5724], ["Hf", 0.9592, 0.5448, 0.9261], ["O", 0.9622, 0.5556, 0.6965], ["Hf", 0.9064, 0.8344, 0.9107], ["O", 0.2825, 0.4007, 0.747], ["O", 0.736, 0.7757, 0.5894], ["O", 0.6254, 0.5896, 0.7397], ["Hf", 0.675, 0.1603, 0.5648], ["O", 0.0036, 0.9734, 0.9229], ["O", 0.2634, 0.88, 0.7797], ["Hf", 0.8038, 0.0278, 0.8279], ["O", 0.8824, 0.0644, 0.7675], ["O", 0.7633, 0.0018, 0.579], ["Hf", 0.5066, 0.0058, 0.6875], ["O", 0.8705, 0.5515, 0.7974], ["O", 0.215, 0.0089, 0.8643], ["O", 0.825, 0.8173, 0.5023], ["O", 0.2259, 0.808, 0.6916], ["O", 0.9103, 0.8838, 0.8415], ["O", 0.6938, 0.8891, 0.8078], ["O", 0.6455, 0.0961, 0.9692], ["Hf", 0.0622, 0.5876, 0.8228], ["O", 0.8365, 0.7505, 0.7578], ["O", 0.5828, 0.0931, 0.6282], ["O", 0.4174, 0.4275, 0.4934], ["Hf", 0.8352, 0.2399, 0.7305], ["Hf", 0.1186, 0.8854, 0.6516], ["O", 0.7657, 0.6722, 0.6788], ["Hf", 0.5729, 0.218, 0.7725], ["O", 0.5677, 0.6173, 0.6387], ["Hf", 0.1114, 0.135, 0.5558], ["O", 0.078, 0.2522, 0.9452], ["O", 0.9982, 0.715, 0.9491], ["O", 0.5376, 0.0142, 0.545], ["Hf", 0.5738, 0.7079, 0.6933], ["O", 0.5654, 0.7581, 0.955], ["Hf", 0.2719, 0.3396, 0.8146], ["O", 0.0021, 0.9858, 0.5329], ["O", 0.7674, 0.3978, 0.7069], ["O", 0.4572, 0.0848, 0.7466], ["O", 0.9433, 0.6685, 0.8677], ["O", 0.5063, 0.7731, 0.5699], ["O", 0.4139, 0.6185, 0.7135], ["O", 0.513, 0.2442, 0.5676], ["Hf", 0.9802, 0.3124, 0.8402], ["O", 0.5003, 0.2437, 0.9431], ["O", 0.978, 0.7279, 0.5799], ["O", 0.8513, 0.4008, 0.4993], ["Hf", 0.3711, 0.651, 0.8486], ["Hf", 0.6147, 0.1521, 0.8972], ["Hf", 0.3458, 0.9573, 0.9069], ["Hf", 0.099, 0.1004, 0.9021], ["O", 0.154, 0.2602, 0.8631], ["O", 0.7421, 0.7882, 0.8899], ["O", 0.6055, 0.4941, 0.9563], ["O", 0.4852, 0.331, 0.7156], ["O", 0.2326, 0.0618, 0.9475], ["O", 0.9623, 0.811, 0.6603], ["La", 0.8362, 0.9233, 0.7088], ["Hf", 0.1881, 0.3957, 0.6262], ["O", 0.9731, 0.1341, 0.8491], ["O", 0.8385, 0.3029, 0.7978], ["O", 0.7733, 0.2975, 0.5902], ["O", 0.6126, 0.3916, 0.786], ["O", 0.0711, 0.4663, 0.8777], ["O", 0.675, 0.1471, 0.725], ["Hf", 0.4688, 0.4836, 0.753], ["O", 0.0845, 0.012, 0.7036], ["O", 0.4745, 0.8521, 0.7207], ["O", 0.4785, 0.0467, 0.884], ["O", 0.2584, 0.5044, 0.5778], ["Hf", 0.4805, 0.41, 0.9205], ["Hf", 0.19, 0.3772, 0.9184], ["Hf", 0.3399, 0.8594, 0.5662], ["O", 0.251, 0.2663, 0.5349], ["O", 0.1206, 0.5101, 0.9579], ["Hf", 0.0489, 0.1642, 0.6686], ["O", 0.1936, 0.5112, 0.6733], ["O", 0.3347, 0.3793, 0.8788], ["O", 0.146, 0.6206, 0.7623], ["Hf", 0.7275, 0.4293, 0.8355], ["O", 0.8401, 0.8721, 0.9757], ["O", 0.6402, 0.1294, 0.8237], ["Hf", 0.1105, 0.4524, 0.7247], ["Hf", 0.9042, 0.6377, 0.6358], ["O", 0.3365, 0.2973, 0.6143], ["O", 0.0822, 0.0442, 0.6174], ["O", 0.1934, 0.2755, 0.6827], ["Hf", 0.3946, 0.3858, 0.5545], ["O", 0.3292, 0.4149, 0.9622], ["O", 0.3691, 0.1155, 0.6699], ["O", 0.4133, 0.2561, 0.7974], ["O", 0.7949, 0.5953, 0.9433], ["O", 0.9812, 0.2392, 0.5363], ["Hf", 0.2883, 0.7331, 0.7432], ["O", 0.8955, 0.4105, 0.9729], ["O", 0.7821, 0.5389, 0.5992], ["Hf", 0.6411, 0.6521, 0.9156], ["O", 0.2102, 0.188, 0.7727], ["O", 0.2038, 0.7935, 0.6016], ["O", 0.9988, 0.3049, 0.7182], ["O", 0.3951, 0.8187, 0.8719]]}, "structure_after_r2scan": {"lattice_angstrom": [[11.336, 0.0, 0.0], [0.0, 11.336, 0.0], [0.0, 0.0, 30.204]], "sites_fractional": [["Ga", 0.0206, 0.0089, 0.4684], ["Ga", 0.2374, 0.2316, 0.4735], ["Ga", 0.9691, 0.4764, 0.4669], ["Ga", 0.2691, 0.7642, 0.4658], ["Ga", 0.4849, 0.9772, 0.4837], ["Ga", 0.767, 0.2675, 0.4638], ["Ga", 0.5241, 0.5163, 0.4656], ["Ga", 0.7282, 0.7189, 0.4667], ["As", 0.1253, 0.3717, 0.426], ["As", 0.3845, 0.1223, 0.43], ["As", 0.1265, 0.8719, 0.4215], ["As", 0.3845, 0.6307, 0.421], ["As", 0.6307, 0.3787, 0.4189], ["As", 0.8838, 0.1249, 0.4228], ["As", 0.6195, 0.8751, 0.4284], ["As", 0.8718, 0.6199, 0.42], ["Ga", 0.0048, 0.2507, 0.3754], ["Ga", 0.255, 0.0039, 0.3778], ["Ga", 0.0001, 0.749, 0.3751], ["Ga", 0.251, 0.5004, 0.3777], ["Ga", 0.4994, 0.2478, 0.3774], ["Ga", 0.7496, 0.9997, 0.3784], ["Ga", 0.5034, 0.7564, 0.375], ["Ga", 0.751, 0.4996, 0.3724], ["As", 0.125, 0.125, 0.3284], ["As", 0.375, 0.375, 0.3284], ["As", 0.125, 0.625, 0.3284], ["As", 0.375, 0.875, 0.3284], ["As", 0.625, 0.125, 0.3284], ["As", 0.875, 0.375, 0.3284], ["As", 0.625, 0.625, 0.3284], ["As", 0.875, 0.875, 0.3284], ["Ga", 0.0, 0.0, 0.2815], ["Ga", 0.25, 0.25, 0.2815], ["Ga", 0.0, 0.5, 0.2815], ["Ga", 0.25, 0.75, 0.2815], ["Ga", 0.5, 0.0, 0.2815], ["Ga", 0.75, 0.25, 0.2815], ["Ga", 0.5, 0.5, 0.2815], ["Ga", 0.75, 0.75, 0.2815], ["As", 0.125, 0.375, 0.2346], ["As", 0.375, 0.125, 0.2346], ["As", 0.125, 0.875, 0.2346], ["As", 0.375, 0.625, 0.2346], ["As", 0.625, 0.375, 0.2346], ["As", 0.875, 0.125, 0.2346], ["As", 0.625, 0.875, 0.2346], ["As", 0.875, 0.625, 0.2346], ["Ga", 0.0, 0.25, 0.1877], ["Ga", 0.25, 0.0, 0.1877], ["Ga", 0.0, 0.75, 0.1877], ["Ga", 0.25, 0.5, 0.1877], ["Ga", 0.5, 0.25, 0.1877], ["Ga", 0.75, 0.0, 0.1877], ["Ga", 0.5, 0.75, 0.1877], ["Ga", 0.75, 0.5, 0.1877], ["As", 0.125, 0.125, 0.1407], ["As", 0.375, 0.375, 0.1407], ["As", 0.125, 0.625, 0.1407], ["As", 0.375, 0.875, 0.1407], ["As", 0.625, 0.125, 0.1407], ["As", 0.875, 0.375, 0.1407], ["As", 0.625, 0.625, 0.1407], ["As", 0.875, 0.875, 0.1407], ["Ga", 0.9988, 0.0056, 0.092], ["Ga", 0.2493, 0.2523, 0.0934], ["Ga", 0.9929, 0.5082, 0.093], ["Ga", 0.2435, 0.7516, 0.0925], ["Ga", 0.4945, 0.0045, 0.0965], ["Ga", 0.7524, 0.2505, 0.093], ["Ga", 0.4997, 0.4982, 0.0903], ["Ga", 0.7463, 0.7503, 0.0936], ["As", 0.1216, 0.3799, 0.0483], ["As", 0.3757, 0.1238, 0.0459], ["As", 0.1125, 0.8745, 0.0429], ["As", 0.3682, 0.6309, 0.043], ["As", 0.629, 0.3642, 0.0424], ["As", 0.8817, 0.1374, 0.0423], ["As", 0.6148, 0.8816, 0.051], ["As", 0.856, 0.6194, 0.0439], ["Ga", 0.9887, 0.2891, 0.9944], ["Ga", 0.2584, 0.9887, 0.0016], ["Ga", 0.9472, 0.7787, 0.0013], ["Ga", 0.2368, 0.5039, 0.9991], ["Ga", 0.538, 0.1992, 0.9992], ["Ga", 0.7426, 0.0044, 0.0061], ["Ga", 0.4741, 0.7846, 0.0016], ["Ga", 0.7529, 0.4711, 0.9862], ["O", 0.5959, 0.306, 0.8742], ["O", 0.3638, 0.8823, 0.9723], ["O", 0.4435, 0.9228, 0.6243], ["Hf", 0.7951, 0.734, 0.8273], ["Hf", 0.416, 0.1185, 0.6035], ["O", 0.6953, 0.5782, 0.8464], ["O", 0.6555, 0.8685, 0.6662], ["O", 0.4768, 0.5614, 0.8894], ["O", 0.7591, 0.0274, 0.8896], ["O", 0.3751, 0.482, 0.8076], ["O", 0.143, 0.1026, 0.4883], ["Hf", 0.1271, 0.6113, 0.5603], ["O", 0.1975, 0.6857, 0.5107], ["O", 0.0172, 0.5085, 0.5239], ["Hf", 0.8852, 0.8528, 0.5576], ["Hf", 0.3379, 0.2115, 0.7228], ["Hf", 0.8091, 0.5228, 0.7352], ["O", 0.2834, 0.028, 0.5732], ["La", 0.4729, 0.8977, 0.8005], ["O", 0.1893, 0.6166, 0.8493], ["O", 0.8406, 0.3241, 0.8719], ["O", 0.5369, 0.4697, 0.5734], ["O", 0.8855, 0.0912, 0.6745], ["O", 0.631, 0.6133, 0.5013], ["Hf", 0.9105, 0.3758, 0.5602], ["O", 0.69, 0.1664, 0.4998], ["Hf", 0.6208, 0.8951, 0.5993], ["O", 0.0977, 0.3955, 0.794], ["O", 0.4283, 0.7004, 0.7921], ["O", 0.0201, 0.4762, 0.6066], ["La", 0.1189, 0.9954, 0.7852], ["La", 0.6251, 0.3803, 0.6383], ["O", 0.3642, 0.8675, 0.5008], ["O", 0.0822, 0.2349, 0.6114], ["Hf", 0.6302, 0.6206, 0.5728], ["Hf", 0.961, 0.5685, 0.9225], ["O", 0.9558, 0.5114, 0.6966], ["Hf", 0.8684, 0.8818, 0.9126], ["O", 0.2874, 0.3831, 0.7438], ["O", 0.7443, 0.7613, 0.5906], ["O", 0.6282, 0.562, 0.7392], ["Hf", 0.6767, 0.1457, 0.5618], ["O", 0.9849, 0.0029, 0.9266], ["O", 0.2612, 0.8547, 0.7755], ["Hf", 0.8076, 0.0268, 0.8203], ["O", 0.9025, 0.0083, 0.7615], ["O", 0.7636, 0.9852, 0.5727], ["Hf", 0.5273, 0.9985, 0.6895], ["O", 0.8712, 0.445, 0.7952], ["O", 0.21, 0.9958, 0.863], ["O", 0.8309, 0.7937, 0.5038], ["O", 0.2413, 0.7755, 0.6858], ["O", 0.9029, 0.8777, 0.8441], ["O", 0.7104, 0.8711, 0.7946], ["O", 0.6486, 0.0972, 0.9686], ["Hf", 0.0505, 0.5662, 0.8163], ["O", 0.87, 0.6757, 0.7695], ["O", 0.5935, 0.0817, 0.6259], ["O", 0.417, 0.4189, 0.4915], ["Hf", 0.8321, 0.1999, 0.7225], ["Hf", 0.1244, 0.8547, 0.6496], ["O", 0.7733, 0.6525, 0.6853], ["Hf", 0.5834, 0.1943, 0.773], ["O", 0.5751, 0.602, 0.639], ["Hf", 0.107, 0.115, 0.556], ["O", 0.087, 0.2502, 0.9447], ["O", 0.978, 0.7422, 0.9409], ["O", 0.5272, 0.0021, 0.5451], ["Hf", 0.5768, 0.686, 0.6947], ["O", 0.5587, 0.7318, 0.9564], ["Hf", 0.2698, 0.3223, 0.8121], ["O", 0.9995, 0.9725, 0.5294], ["O", 0.7622, 0.3564, 0.7025], ["O", 0.4578, 0.0688, 0.7485], ["O", 0.9348, 0.6442, 0.8595], ["O", 0.5159, 0.7622, 0.5702], ["O", 0.4201, 0.5982, 0.7136], ["O", 0.5187, 0.2363, 0.5677], ["Hf", 0.9643, 0.2913, 0.8298], ["O", 0.4883, 0.2266, 0.942], ["O", 0.9844, 0.7117, 0.5846], ["O", 0.8438, 0.3891, 0.4955], ["Hf", 0.3625, 0.6324, 0.8467], ["Hf", 0.6103, 0.1295, 0.8984], ["Hf", 0.3382, 0.9389, 0.9065], ["Hf", 0.1015, 0.1001, 0.8999], ["O", 0.1382, 0.2544, 0.8599], ["O", 0.727, 0.7766, 0.889], ["O", 0.6101, 0.469, 0.9488], ["O", 0.4928, 0.3141, 0.7102], ["O", 0.228, 0.0487, 0.9454], ["O", 0.9757, 0.7736, 0.6668], ["La", 0.8363, 0.8675, 0.7131], ["Hf", 0.1907, 0.3741, 0.6239], ["O", 0.9745, 0.1118, 0.8411], ["O", 0.8083, 0.2108, 0.7908], ["O", 0.7658, 0.2841, 0.5875], ["O", 0.6204, 0.371, 0.7839], ["O", 0.0372, 0.4502, 0.875], ["O", 0.6662, 0.104, 0.721], ["Hf", 0.4714, 0.4569, 0.7526], ["O", 0.1161, 0.9868, 0.6988], ["O", 0.4953, 0.8405, 0.7218], ["O", 0.4754, 0.025, 0.8866], ["O", 0.2558, 0.4865, 0.5754], ["Hf", 0.4704, 0.3913, 0.9181], ["Hf", 0.1743, 0.3796, 0.9133], ["Hf", 0.3543, 0.859, 0.5694], ["O", 0.2571, 0.2543, 0.5344], ["O", 0.1216, 0.5259, 0.9518], ["Hf", 0.0557, 0.13, 0.6668], ["O", 0.1875, 0.4897, 0.671], ["O", 0.3245, 0.3616, 0.8762], ["O", 0.1427, 0.6005, 0.7575], ["Hf", 0.7157, 0.4058, 0.8377], ["O", 0.8256, 0.8819, 0.9796], ["O", 0.6272, 0.0937, 0.8241], ["Hf", 0.1129, 0.4158, 0.7219], ["Hf", 0.9079, 0.6088, 0.6384], ["O", 0.3482, 0.29, 0.6156], ["O", 0.0693, 0.0056, 0.6139], ["O", 0.1917, 0.2581, 0.6843], ["Hf", 0.3942, 0.3746, 0.5524], ["O", 0.3203, 0.4151, 0.9574], ["O", 0.3862, 0.1046, 0.6702], ["O", 0.424, 0.2565, 0.7907], ["O", 0.793, 0.5869, 0.9408], ["O", 0.98, 0.2309, 0.5386], ["Hf", 0.2848, 0.7047, 0.7409], ["O", 0.9004, 0.4081, 0.9683], ["O", 0.7838, 0.5239, 0.5991], ["Hf", 0.6341, 0.6348, 0.9143], ["O", 0.2202, 0.1698, 0.7736], ["O", 0.2162, 0.7772, 0.5952], ["O", 0.9968, 0.2636, 0.7201], ["O", 0.3805, 0.7996, 0.8707]]}, "definitions": "The barrier for holes is the channel's valence edge less the insulator's, and that for electrons is the insulator's conduction edge less the channel's. By our own rule, the glass's valence edge passes over one filled level for every 20 anions, which in oxides usually puts it 0.2 to 0.7 eV under the highest, and with nitrogen can put it further. Its conduction edge passes over up to as many empty levels that are spread over fewer than ten atoms.", "run_times": ["r²SCAN and HSE06 on the channel's crystal in our DFT code (8 atoms): 46 s on 16 vCPUs (Intel Xeon).", "melt, quench and vibrations of the glass with PET-MAD, 6 runs (106 atoms): 1,339 to 1,938 s each on 4 vCPUs (AMD EPYC).", "r²SCAN relaxation of the glass in our DFT code, 6 runs (106 atoms): 173 to 441 s each on 16 vCPUs (AMD EPYC, Intel Xeon).", "levels of the glass in our DFT code, once with HSE06 and twice with dielectric-dependent PBE0, 6 runs (106 atoms): 516 to 2,639 s each on 16 vCPUs (AMD EPYC, Intel Xeon).", "melt and quench of the insulator on the channel with PET-MAD, 10 runs (224 atoms): 978 to 1,154 s each on 16 vCPUs (AMD EPYC, Intel Xeon).", "r²SCAN relaxation of the stack in our DFT code, 10 runs (224 atoms): 276 to 639 s each on 16 vCPUs (AMD EPYC, Intel Xeon)."]}